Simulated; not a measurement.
{"formula": "LaAg3", "space_group": "Cmcm", "property": "Bader charges", "method": {"name": "r²SCAN, with Bader's analysis of the density", "program": "our DFT code", "known_error": "In our tests on over 100 crystals, our DFT code's and VASP's mean charges of an element differed by 0.01 e in the median, and by about 0.3 e at most, in perchlorates, where our DFT code's match a calculation with all the electrons."}, "notes": ["A Bader charge is not an oxidation state: in a salt it's usually smaller, and in an alloy it also counts how the atoms share the space.", "Our own script averages the atoms' charges, and gives any maximum of the density on a bond between two like atoms of a non-metal or metalloid to those atoms.", "Electrons between the atoms, as in an electride, count as an atom's unless the density has a maximum there."], "structure": {"cell": {"a": 4.608, "b": 10.595, "c": 7.4}, "sites": [["La", "4c", 0, 0.0844, 0.25], ["Ag", "4c", 0, 0.7917, 0.25], ["Ag", "8f", 0, 0.3726, 0.0574]], "relaxed_in": "r²SCAN", "starting_structure": "a calculated one from the Open Quantum Materials Database"}, "values": {"mean_charges_e": {"La": 1.53, "Ag": -0.51}, "mean_basin_volumes_Å3": {"La": 23.2, "Ag": 22.4}}, "ground_state": {"method": "r²SCAN", "program": "our DFT code", "energy_above_hull_meV_per_atom": 7, "magnetic_order": "none"}, "run_times": {"this_property": ["Our DFT code, r²SCAN single point with Bader charges (8 atoms, 540 k-points): 29 s on 4 vCPUs (AMD EPYC)."]}}